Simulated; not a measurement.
{"formula": "CaZn2P2", "space_group": "P-3m1", "property": "cell", "units": {"volume": "Å³ per atom", "a": "Å", "c": "Å"}, "notes": ["The measured volume is a single paper's, mostly at room temperature, and other papers' can differ from it by 1 or 2%.", "A calculated cell leaves out zero-point and thermal expansion, unless its method names them.", "The starting structure is a measured one from the Crystallography Open Database, with 5 atoms in the primitive cell.", "A method without structure_from relaxed the crystal itself. Its time sums all of its runs on this crystal, with any search of magnetic orders. A method with structure_from starts from that ground state, whose runs its time leaves out, and so does one with relaxed_again_from, which then relaxes the crystal by its own method. Runs on elements and free atoms, which many crystals share, are mostly left out too. Machines differ, so like runs' times can differ severalfold. K-points are counted before symmetry."], "calculated": {"the local density approximation": [{"method": "LDA", "program": "our DFT code", "values": {"volume": 17.86, "a": 3.939, "c": 6.643}, "vCPU_hours": 0.032, "longest_run": "Our DFT code, LDA relaxation (5 atoms, 243 k-points, 5 steps): 11 s on 4 vCPUs (Intel Xeon)"}], "GGAs": [{"method": "AM05", "program": "VASP 6.6.1", "values": {"volume": 18.5, "a": 3.986, "c": 6.723}}, {"method": "BLYP", "program": "our DFT code", "values": {"volume": 20.44, "a": 4.111, "c": 6.984}, "vCPU_hours": 0.028, "longest_run": "Our DFT code, BLYP relaxation (5 atoms, 243 k-points, 6 steps): 5 s on 4 vCPUs (AMD EPYC)"}, {"method": "PBE", "program": "VASP 6.6.1", "values": {"volume": 19.36, "a": 4.044, "c": 6.836}}, {"method": "PBE", "program": "our DFT code", "values": {"volume": 19.35, "a": 4.042, "c": 6.838}, "vCPU_hours": 0.027, "longest_run": "Our DFT code, PBE relaxation (5 atoms, 243 k-points, 5 steps): 5 s on 4 vCPUs (AMD EPYC)"}, {"method": "PBEsol", "program": "our DFT code", "values": {"volume": 18.49, "a": 3.983, "c": 6.729}, "vCPU_hours": 0.034, "longest_run": "Our DFT code, PBEsol single point (5 atoms, 144 k-points, spin-polarised): 11 s on 4 vCPUs (Intel Xeon)"}, {"method": "PBEsol", "program": "VASP 6.6.1", "values": {"volume": 18.47, "a": 3.984, "c": 6.719}}, {"method": "revPBE", "program": "our DFT code", "values": {"volume": 19.86, "a": 4.075, "c": 6.904}, "vCPU_hours": 0.028, "longest_run": "Our DFT code, revPBE single point with band energies (5 atoms, 288 k-points, bands at 173 k-points): 6 s on 4 vCPUs (AMD EPYC)"}, {"method": "RPBE", "program": "our DFT code", "values": {"volume": 20.04, "a": 4.086, "c": 6.929}, "vCPU_hours": 0.031, "longest_run": "Our DFT code, RPBE single point (5 atoms, 144 k-points, spin-polarised): 13 s on 4 vCPUs (Intel Xeon)"}], "GGAs with dispersion forces": [{"method": "BEEF-vdW", "program": "VASP 6.6.1", "values": {"volume": 19.63, "a": 4.063, "c": 6.864}}, {"method": "optB86b-vdW", "program": "VASP 6.6.1", "values": {"volume": 18.88, "a": 4.015, "c": 6.764}}, {"method": "optB88-vdW", "program": "VASP 6.6.1", "values": {"volume": 19.23, "a": 4.038, "c": 6.809}}, {"method": "PBE+D3", "program": "our DFT code", "values": {"volume": 18.45, "a": 3.984, "c": 6.711}, "vCPU_hours": 0.033, "longest_run": "Our DFT code, PBE+D3 single point (5 atoms, 576 k-points): 10 s on 4 vCPUs (Intel Xeon)"}, {"method": "rev-vdW-DF2", "program": "VASP 6.6.1", "values": {"volume": 18.95, "a": 4.019, "c": 6.774}}, {"method": "revPBE+D3", "program": "our DFT code", "values": {"volume": 18.08, "a": 3.96, "c": 6.659}, "vCPU_hours": 0.027, "longest_run": "Our DFT code, revPBE+D3 single point with band energies (5 atoms, 288 k-points, bands at 162 k-points): 5 s on 4 vCPUs (AMD EPYC)"}, {"method": "rVV10", "program": "VASP 6.6.1", "values": {"volume": 19.5, "a": 4.055, "c": 6.85}}, {"method": "vdW-DF-cx", "program": "VASP 6.6.1", "values": {"volume": 18.63, "a": 3.997, "c": 6.73}}, {"method": "vdW-DF2", "program": "VASP 6.6.1", "values": {"volume": 20.78, "a": 4.135, "c": 7.016}}, {"method": "vdW-DF3-opt2", "program": "VASP 6.6.1", "values": {"volume": 18.85, "a": 4.012, "c": 6.759}}], "meta-GGAs": [{"method": "LAK", "program": "VASP 6.6.1", "values": {"volume": 19.56, "a": 4.059, "c": 6.854}}, {"method": "MS2", "program": "VASP 6.6.1", "values": {"volume": 18.83, "a": 4.004, "c": 6.78}}, {"method": "OFR2", "program": "VASP 6.6.1", "values": {"volume": 18.6, "a": 3.991, "c": 6.741}}, {"method": "revTPSS", "program": "VASP 6.6.1", "values": {"volume": 18.81, "a": 4.006, "c": 6.768}}, {"method": "r²SCAN", "program": "our DFT code", "values": {"volume": 19.0, "a": 4.013, "c": 6.812}, "vCPU_hours": 0.038, "longest_run": "Our DFT code, r²SCAN single point (5 atoms, 144 k-points, spin-polarised): 8 s on 4 vCPUs (AMD EPYC)"}, {"method": "r²SCAN", "program": "VASP 6.6.1", "values": {"volume": 18.99, "a": 4.012, "c": 6.811}}, {"method": "r²SCAN", "program": "ABINIT 10.8.3", "values": {"volume": 19.01, "a": 4.013, "c": 6.815}}, {"method": "r²SCAN+D3", "program": "our DFT code", "values": {"volume": 18.62, "a": 3.989, "c": 6.756}, "vCPU_hours": 0.024, "longest_run": "Our DFT code, r²SCAN+D3 relaxation (5 atoms, 144 k-points, 6 steps): 5 s on 4 vCPUs (AMD EPYC)"}, {"method": "r²SCAN+D4", "program": "our DFT code", "values": {"volume": 18.79, "a": 4, "c": 6.781}, "vCPU_hours": 0.022, "longest_run": "Our DFT code, r²SCAN+D4 relaxation (5 atoms, 144 k-points, 5 steps): 5 s on 4 vCPUs (AMD EPYC)"}, {"method": "r²SCAN+rVV10", "program": "our DFT code", "values": {"volume": 18.79, "a": 4, "c": 6.78}, "vCPU_hours": 0.034, "longest_run": "Our DFT code, r²SCAN+rVV10 single point (5 atoms, 144 k-points, spin-polarised): 10 s on 4 vCPUs (Intel Xeon Platinum 8375C)"}, {"method": "r²SCAN-L", "program": "VASP 6.6.1", "values": {"volume": 18.93, "a": 4.012, "c": 6.789}}, {"method": "SCAN", "program": "VASP 6.6.1", "values": {"volume": 18.82, "a": 4.002, "c": 6.783}}], "hybrid functionals": [{"method": "B3LYP", "program": "our DFT code", "values": {"volume": 20.04, "a": 4.088, "c": 6.925}, "vCPU_hours": 0.27, "longest_run": "Our DFT code, B3LYP relaxation (5 atoms, 75 k-points, 5 steps): 36 s on 16 vCPUs (Intel Xeon)"}, {"method": "HSE06", "program": "our DFT code", "values": {"volume": 19.28, "a": 4.038, "c": 6.824}, "vCPU_hours": 0.24, "longest_run": "Our DFT code, HSE06 relaxation (5 atoms, 75 k-points, 4 steps): 26 s on 16 vCPUs (Intel Xeon)"}, {"method": "HSE06", "program": "VASP 6.6.1", "values": {"volume": 19.27, "a": 4.037, "c": 6.827}}, {"method": "HSE06+D3", "program": "our DFT code", "values": {"volume": 18.28, "a": 3.974, "c": 6.68}, "vCPU_hours": 0.17, "longest_run": "Our DFT code, HSE06 single point with band energies (5 atoms, 196 k-points, bands at 2 k-points): 15 s on 16 vCPUs (AMD EPYC)"}, {"method": "HSEsol", "program": "our DFT code", "values": {"volume": 18.69, "a": 3.997, "c": 6.756}, "vCPU_hours": 0.4, "longest_run": "Our DFT code, HSEsol single point with band energies (5 atoms, 196 k-points, bands at 3 k-points): 51 s on 16 vCPUs (AMD EPYC)"}, {"method": "PBE0", "program": "our DFT code", "values": {"volume": 19.24, "a": 4.036, "c": 6.82}, "vCPU_hours": 0.22, "longest_run": "Our DFT code, PBE0 single point with band energies (5 atoms, 196 k-points, bands at 1 k-point): 26 s on 16 vCPUs (AMD EPYC)"}, {"method": "r²SCAN0", "program": "our DFT code", "values": {"volume": 19.1, "a": 4.022, "c": 6.815}, "vCPU_hours": 0.14, "longest_run": "Our DFT code, r²SCAN single point with band energies (5 atoms, 144 k-points, bands at 82 k-points): 13 s on 4 vCPUs (Intel Xeon)"}, {"method": "r²SCANh", "program": "our DFT code", "values": {"volume": 19.05, "a": 4.018, "c": 6.813}, "vCPU_hours": 0.13, "longest_run": "Our DFT code, r²SCANh relaxation (5 atoms, 75 k-points, 4 steps): 10 s on 16 vCPUs (AMD EPYC)"}]}}